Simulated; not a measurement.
{"formula": "Rb3TlO3", "space_group": "P2_1/c", "property": "band gap under pressure", "method": {"name": "r²SCAN, from cells of slightly less and more volume with the shape and atoms relaxed, at 0 K", "program": "our DFT code", "known_error": "In our tests of r²SCAN on nine mostly stiff crystals without moments, the gap's dE/d ln V was on average 1.0 eV from the measured one and its dE/dP 7 meV per GPa, though a soft crystal's error per GPa can be many times that."}, "notes": ["The slopes leave out spin–orbit coupling, which can change them.", "The remaining notes are on the crystal's structure and ground state.", "The gap in r²SCAN is typically 20 to 30% too narrow, by our tests."], "structure": {"cell": {"a": 7.831, "b": 7.143, "c": 11.49, "beta": 93.61}, "sites": [["Rb", "4e", 0.0574, 0.1306, 0.1552], ["Rb", "4e", 0.3594, 0.1826, 0.9252], ["Rb", "4e", 0.3685, 0.7009, 0.8095], ["Tl", "4e", 0.1658, 0.5937, 0.0698], ["O", "4e", 0.1083, 0.0374, 0.3947], ["O", "4e", 0.2591, 0.6336, 0.5373], ["O", "4e", 0.3089, 0.0682, 0.6956]], "relaxed_in": "r²SCAN", "starting_structure": "a calculated one from the Materials Project"}, "values": {"gap_slope_with_pressure_meV_per_GPa": 55.8, "gap_slope_with_log_volume_eV": -1.85, "least_direct_gap_slope_with_log_volume_eV": -1.93, "hydrostatic_bulk_modulus_GPa": 33.2}, "ground_state": {"method": "r²SCAN", "program": "our DFT code", "energy_above_hull_meV_per_atom": 0, "band_gap_eV": 1.95, "band_gap_with_spin_orbit_eV": 1.95, "magnetic_order": "none"}, "notes_on_the_results": {"notes": ["With 2% less and more volume (steps of 0.02 in ln V), and the shape and atoms relaxed, the pressure changes by +0.69 and −0.63 GPa, which is a bulk modulus of 33.2 GPa. Each 1% of volume changes a by 0.23%, b by 0.42% and c by 0.35%, and the angles too.", "The r²SCAN gap changes by +37 meV when squeezed and by −37 meV when stretched, so dE/d ln V is −1.85 eV and dE/dP is 55.8 meV per GPa.", "The least direct gap changes by +39 meV when squeezed and by −38 meV when stretched, so its dE/d ln V is −1.93 eV and its dE/dP is 58.3 meV per GPa.", "The remaining notes are on the crystal's structure and ground state.", "An estimate puts this formula's other structure higher. It rests on a stored DFT result in ABINIT's r²SCAN, shifted by a fit to the scale of our DFT code's r²SCAN. Only the shift depends on a structure that a learned potential relaxed."]}, "run_times": {"this_property": ["Our DFT code, r²SCAN relaxation in a fixed cell, 7 runs (28 atoms, 72 k-points): from 17 s (1 step) to 41 s (4 steps) on 16 vCPUs (AMD EPYC), summing to 3.6 min.", "Our DFT code, r²SCAN single point with band energies, 3 runs (28 atoms, 18 k-points, bands at 39 k-points): 13 to 17 s each on 16 vCPUs (AMD EPYC), summing to 46 s.", "Together these used 71 vCPU-minutes."]}}